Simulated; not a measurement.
{"formula": "ZrNCl", "space_group": "R-3m", "property": "vacancy", "of": {"defect": "Zr vacancy", "charge": 0}, "method": {"name": "r²SCAN+rVV10 supercell, relaxed in a fixed cell", "program": "our DFT code", "known_error": "In 25 pure metals the vacancy's energy was 0.3 eV from the measured one on average and up to 1.1 eV off, and five vacancies other than O's in compounds with a gap were 0.2 to 1.1 eV too low; no alloy or metallic compound was checked, and of magnetic compounds only two oxides, whose O vacancies were 0.3 and 0.9 eV too high."}, "notes": ["It is in a supercell of 72 atoms that repeats every 10.8 Å.", "In the compound the chemical potential of Zr is at most its element's, and wherever it is lower, the vacancy costs less by as much.", "Only the neutral defect was calculated, though in a crystal with a gap a charged one may cost less.", "The remaining notes are on the crystal's structure and ground state.", "The gap in r²SCAN+rVV10 is typically 20 to 30% too narrow, by our tests."], "caution": "Some of these results are doubtful; see the notes after them.", "values": {"formation_energy_with_its_atom_put_in_its_element_eV": 10.76, "element_as": "ω-Zr (space group P6/mmm, lower in r²SCAN+rVV10 than its usual form)", "change_of_net_moment_muB": 0.0}, "structure": {"cell": {"a": 3.605, "c": 27.67}, "sites": [["Zr", "6c", 0, 0, 0.1193], ["N", "6c", 0, 0, 0.1976], ["Cl", "6c", 0, 0, 0.3876]], "relaxed_in": "r²SCAN+rVV10", "starting_structure": "a measured one from the Crystallography Open Database"}, "ground_state": {"method": "r²SCAN+rVV10", "program": "our DFT code", "energy_above_hull_meV_per_atom": 0, "magnetic_order": "none"}, "repeats": [{"of": "a vacancy", "report": ["Vacancy of Zr, by VASP in r²SCAN+rVV10, with the atoms where our DFT code left them: 10.75 eV, against ω-Zr (space group P6/mmm, lower in r²SCAN+rVV10 than its usual form). VASP was run without spin, since the first relaxation ended with no moment, so it doesn't check the moment.", "It ran on the relaxation's k-points, where it gave 10.75 eV, and takes the first calculation's correction for finer ones. Its own bands weren't checked for crowding by electrons or holes.", "The repeat keeps the first calculation's atoms and supercell, so it doesn't show whether a lower form was missed, or test the supercell's size."]}], "notes_on_the_results": {"notes": ["With no atom moved, it would take 14.15 eV in a run without spin, and perhaps far less with spin. In the unrelaxed cell, electrons or holes crowd the bands, for which our own rough estimate has taken 0.23 eV off. Without such corrections, relaxing gains 3.62 eV.", "Relaxing moves the nearest atoms: 4 N by between 0.42 Å inwards and 0.24 Å outwards. That counts only the distance from the site, and the whole move is up to 1.15 Å. The distances that shorten by 0.4 Å or more, to under 3.6 Å, are 1 N–N from 2.70 to 1.23 Å, 1 N–Zr from 4.21 to 3.07 Å, 2 N–Zr from 4.20 to 3.56 Å, 1 N–N from 3.60 to 2.90 Å, 1 Cl–N from 4.48 to 3.57 Å, 1 N–N from 3.60 to 3.20 Å and 1 more, which may include new bonds.", "The crystal's gap in r²SCAN+rVV10 is 2.04 eV, and the vacancy leaves 2.0 empty states in it, about 1.3 eV above the valence band. Its filled levels lie up to about 0.3 eV above the valence band.", "A learned potential (PET-OMat) gave DFT its first guess. It also pushed the atoms around this vacancy to look for other minima, and the lowest that it reached in that way led DFT to the form that counts. Such a search can miss a still lower one. Nine further starting structures for DFT had a new bond or two between the vacancy's anions, or one anion moved into the empty site. Those gave no clearly lower form. Also relaxed: the same site from a starting structure with bonded anions, 0.03 eV higher (its largest move is N's 1.15 Å and its shortest new contact is N–N at 1.23 Å); the same site from a starting structure with an anion in the empty site, 0.50 eV higher (its largest move is N's 2.20 Å, its shortest new contact is N–N at 1.42 Å and its highest filled level lies about 0.9 eV above the valence band); the same site from a starting structure with bonded anions, 0.55 eV higher (its largest move is N's 2.25 Å, its shortest new contact is N–N at 1.21 Å and its highest filled level lies about 1.0 eV above the valence band); the same site from a starting structure with an anion in the empty site, 0.64 eV higher; the same site from a starting structure with bonded anions, 1.56 eV higher; the same site from a starting structure with bonded anions, 1.69 eV higher; the same site from a starting structure with bonded anions, 1.97 eV higher; the same site from its first guess, 2.02 eV higher.", "The remaining notes are on the crystal's structure and ground state.", "Learned potentials relaxed some other structures of this formula and put them higher, and DFT didn't calculate them, so one may still be lower."]}, "run_times": {"this_property": ["The learned potential PET-OMat, relaxations of a supercell with a vacancy (71 atoms, 1 defect position): 31 s on 16 vCPUs (Intel Xeon).", "Our DFT code, r²SCAN+rVV10 relaxation in a fixed cell, 14 runs (8 k-points): from 25 s (72 atoms, 5 steps) to 4.3 min (71 atoms, 22 steps) on 16 vCPUs, summing to 21 min.", "Our DFT code, r²SCAN+rVV10 single point, 25 runs (71 atoms): from 26 s to 4.9 min (both of those: 8 k-points, spin-polarised) on 16 vCPUs, summing to 35 min.", "Our DFT code, r²SCAN+rVV10 single point, 2 runs (6 atoms): 13 s (96 k-points) and 19 s (324 k-points) on 4 vCPUs (Intel Xeon).", "Together these used 15 vCPU-hours.", "Its runs, timed or not, include those on the perfect crystal, but not any shared ones behind its element's energy."]}}